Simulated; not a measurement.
{"formula": "Zr2PdPtSn2", "space_group": "Pm", "property": "Bader charges", "method": {"name": "r²SCAN, with Bader's analysis of the density", "program": "our DFT code", "known_error": "In our tests on over 100 crystals, our DFT code's and VASP's mean charges of an element differed by 0.01 e in the median, and by about 0.3 e at most, in perchlorates, where our DFT code's match a calculation with all the electrons."}, "notes": ["Sites are numbered by element in the order of the structure's list, and are given only where an element's atoms differ by 0.05 e or more.", "A Bader charge is not an oxidation state: in a salt it's usually smaller, and in an alloy it also counts how the atoms share the space.", "Our own script averages the atoms' charges, and gives any maximum of the density on a bond between two like atoms of a non-metal or metalloid to those atoms.", "The values leave out spin–orbit coupling.", "The remaining notes are on the crystal's structure and ground state.", "In an intermetallic compound, boride, carbide or silicide of a transition metal, the gap in r²SCAN can be too wide as well as too narrow."], "values": {"mean_charges_e": {"Zr": 1.71, "Pd": -1.47, "Pt": -1.9, "Sn": -0.03}, "charges_of_unlike_sites_e": {"Zr1": 1.71, "Zr2": 1.74, "Zr3": 1.74, "Zr4": 1.66, "Zr5": 1.69, "Zr6": 1.71, "Zr7": 1.71, "Zr8": 1.74, "Sn1": -0.13, "Sn2": -0.02, "Sn3": -0.03, "Sn4": 0.07, "Sn5": -0.03, "Sn6": 0.17, "Sn7": -0.13, "Sn8": -0.12}, "mean_basin_volumes_Å3": {"Zr": 15.1, "Pd": 23.4, "Pt": 26.8, "Sn": 24.3}}, "structure": {"cell": {"a": 7.8, "b": 4.503, "c": 14.933, "beta": 100.01}, "sites": [["Zr", "1a", 0, 0, 0], ["Zr", "1a", 0.2494, 0, 0.7497], ["Zr", "1a", 0.4988, 0, 0.499], ["Zr", "1a", 0.7494, 0, 0.2496], ["Zr", "1b", 0.2479, 0.5, 0.2491], ["Zr", "1b", 0.4974, 0.5, 0.9989], ["Zr", "1b", 0.7477, 0.5, 0.7491], ["Zr", "1b", 0.9981, 0.5, 0.499], ["Pd", "1a", 0.436, 0, 0.3114], ["Pd", "1a", 0.6859, 0, 0.0619], ["Pd", "1a", 0.936, 0, 0.8119], ["Pd", "1b", 0.9359, 0.5, 0.3116], ["Pt", "1a", 0.1863, 0, 0.562], ["Pt", "1b", 0.1865, 0.5, 0.0621], ["Pt", "1b", 0.4361, 0.5, 0.8116], ["Pt", "1b", 0.6858, 0.5, 0.5619], ["Sn", "1a", 0.1234, 0, 0.3732], ["Sn", "1a", 0.3762, 0, 0.1252], ["Sn", "1a", 0.6262, 0, 0.8753], ["Sn", "1a", 0.8741, 0, 0.6253], ["Sn", "1b", 0.1211, 0.5, 0.8738], ["Sn", "1b", 0.3731, 0.5, 0.624], ["Sn", "1b", 0.6229, 0.5, 0.3729], ["Sn", "1b", 0.8714, 0.5, 0.1246]], "relaxed_in": "r²SCAN", "starting_structure": "a calculated one from the Open Quantum Materials Database"}, "ground_state": {"method": "r²SCAN", "program": "our DFT code", "energy_above_hull_meV_per_atom": 1, "magnetic_order": "none"}, "run_times": {"this_property": ["Our DFT code, r²SCAN single point with Bader charges (24 atoms, 64 k-points): 39 s on 16 vCPUs (AMD EPYC)."]}}